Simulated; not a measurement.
{"formula": "CoIn6Bi2", "space_group": "P-62m", "property": "Bader charges", "method": {"name": "r²SCAN+rVV10, with Bader's analysis of the density", "program": "our DFT code", "known_error": "In our tests on over 100 crystals, our DFT code's and VASP's mean charges of an element differed by 0.01 e in the median, and by about 0.3 e at most, in perchlorates, where our DFT code's match a calculation with all the electrons."}, "notes": ["A Bader charge is not an oxidation state: in a salt it's usually smaller, and in an alloy it also counts how the atoms share the space.", "Our own script averages the atoms' charges, and gives any maximum of the density on a bond between two like atoms of a non-metal or metalloid to those atoms.", "Electrons between the atoms, as in an electride, count as an atom's unless the density has a maximum there.", "The values leave out spin–orbit coupling.", "The remaining notes are on the crystal's structure and ground state.", "r²SCAN puts the magnetic metals Cr, Fe and Co too low in energy beside many of their compounds, so one that has been made can seem unstable, most of all where that element is among its competing phases.", "r²SCAN+rVV10 can give a metal moments that are too large, or that the real one lacks, and can choose the wrong order."], "caution": "The crystal's structure or ground state is in some doubt; see the notes after the results.", "structure": {"cell": {"a": 7.901, "c": 4.171}, "sites": [["Co", "1a", 0, 0, 0], ["In", "3f", 0.3458, 0, 0], ["In", "3g", 0.7732, 0, 0.5], ["Bi", "2d", "1/3", "2/3", 0.5]], "relaxed_in": "r²SCAN+rVV10", "starting_structure": "a calculated one from the Alexandria database"}, "values": {"mean_charges_e": {"Co": -0.53, "In": 0.2, "Bi": -0.34}, "mean_basin_volumes_Å3": {"Co": 15.9, "In": 24.0, "Bi": 32.8}}, "ground_state": {"method": "r²SCAN+rVV10", "program": "our DFT code", "energy_above_hull_meV_per_atom": 100, "magnetic_order": "antiferromagnetic", "kind_of_order_is_decided_in_this_method": false}, "notes_on_the_results": {"notes": ["The remaining notes are on the crystal's structure and ground state.", "The magnetic order is undecided, since the lowest states are too close to rank with confidence.", "A non-collinear magnetic order, of which none was calculated, is likely to be lower.", "In its magnetic order, a distortion strains the crystal by up to 1.2% and shifts atoms by up to 0.05 Å, which is averaged out in the structure that is given."]}, "run_times": {"this_property": ["Our DFT code, r²SCAN+rVV10 single point with Bader charges (18 atoms, 288 k-points, spin-polarised): 2.8 min on 16 vCPUs (AMD EPYC)."]}}